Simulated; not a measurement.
{"series": "CHCHCHCHCHCO*, on the clean faces of conductors", "what_changes": "the face", "about": "These values are gathered from the members' own records, and the series may have further members that aren't given here. A pair of members is compared in the methods that have both. The methods disagree on it if two put it in opposite orders, each by more than any stated margin, and it's otherwise too close to tell if one is within that margin. Signs are counted likewise. A percentage is null where the mean size is within the margin. Agreement between methods doesn't show that they're right.", "quantities": [{"quantity": "the energy of 6 CH4(g) + H2O(g) → CHCHCHCHCHCO* + 10.5 H2(g), in eV", "methods_and_checks": ["Plane-wave PAW DFT. rev-vdW-DF2 made the structures and vibrations, from starts that learned potentials proposed, and r²SCAN+rVV10, optB88-vdW and RPBE are single points on those structures. optB88-vdW is close kin to rev-vdW-DF2, so their agreement shows little, and RPBE has no dispersion, so it binds large fragments too weakly. A star marks what is adsorbed. Each fragment is alone in its cell on a clean face, where a film that grows is crowded and rough. Energies are electronic, with no zero-point energy unless they say so. Against 9 binding energies of H, O and small molecules on Ru, Rh and Ir, derived from measurements, the mean absolute error was 0.33 eV (29% of the mean size) in rev-vdW-DF2, 0.49 (43%) in r²SCAN+rVV10, 0.33 (29%) in optB88-vdW and 0.29 (25%) in RPBE. In rev-vdW-DF2, all of them were too strong. RPBE's error is mostly that of NH₃ and two alkanes, which it binds too weakly or not at all. In rev-vdW-DF2, 7 differences between them of over 0.2 eV (0.61 on average) were 25% off, and 100% had the right sign. So rev-vdW-DF2 missed our pass mark (0.2 eV and 25%, with differences under 50% off and 85% right in sign). Trends between faces are barely tested. No measured case had a halogen, a precursor or a large ligand, or was on Mo or a compound."], "members": [{"member": "Rh(100)", "rev-vdW-DF2": 4.75, "r²SCAN+rVV10": 5.13, "optB88-vdW": 4.85, "RPBE": 7.52}, {"member": "Rh(111)", "rev-vdW-DF2": 5.29, "r²SCAN+rVV10": 5.78, "optB88-vdW": 5.41, "RPBE": 7.97}], "agreement": {"margin": 0.05, "all methods but RPBE": {"on_each_member's_sign": {"agree": 2, "disagree": 0}, "on_each_pair's_order": {"agree": 1, "disagree": 0}}, "all methods": {"on_each_member's_sign": {"agree": 2, "disagree": 0}, "on_each_pair's_order": {"agree": 1, "disagree": 0}}, "r²SCAN+rVV10 against rev-vdW-DF2": {"on_each_member's_sign": {"agree": 2, "disagree": 0}, "on_each_pair's_order": {"agree": 1, "disagree": 0}, "mean_difference": 0.435, "mean_absolute_difference_as_percent_of_the_mean_size": 8.7, "mean_absolute_difference_in_changes_between_members_as_percent_of_their_mean_size": 20.4}, "optB88-vdW against rev-vdW-DF2": {"on_each_member's_sign": {"agree": 2, "disagree": 0}, "on_each_pair's_order": {"agree": 1, "disagree": 0}, "mean_difference": 0.11, "mean_absolute_difference_as_percent_of_the_mean_size": 2.2, "mean_absolute_difference_in_changes_between_members_as_percent_of_their_mean_size": 3.7}, "RPBE against rev-vdW-DF2": {"on_each_member's_sign": {"agree": 2, "disagree": 0}, "on_each_pair's_order": {"agree": 1, "disagree": 0}, "mean_difference": 2.72, "mean_absolute_difference_as_percent_of_the_mean_size": 54.3, "mean_absolute_difference_in_changes_between_members_as_percent_of_their_mean_size": 16.7}}}]}